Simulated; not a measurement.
{"formula": "Na4PuO4(OH)3·2H2O", "space_group": "P-1", "property": "electronic permittivity and Born charges", "method": {"name": "HSE06 perturbation theory, with the ions held, on the structure from r²SCAN, in its magnetic order", "program": "dft", "known_error": "In our tests of HSE06 on 15 magnetic insulators, beside four in which it gave no value or didn't finish, the electronic permittivity was typically 6% from the measured one, and no crystal's mean error was much over 10%, except in two compounds of Eu, whose values were 20 and 51% too high, but no tested crystal was molecular or hydrogen-bonded."}, "notes": ["The indices and the reflectance, at normal incidence, hold well below the gap and above the vibrations, and the polarisability is by Clausius and Mossotti's relation. A single permittivity is a mean over directions, and the single index and the reflectance follow from the mean electronic permittivity. The principal indices are listed lowest first, and the birefringence is their spread.", "Tensors have x along a and y in the plane of a and b, and a Born tensor is that of the atom at its site's listed position, with a row for each direction of the field. An element's sites are numbered in the structure's order.", "The structure's stability wasn't tested in HSE06.", "The values leave out spin–orbit coupling.", "The remaining notes are on the crystal's structure and ground state.", "A partly filled 5f shell has several states in r²SCAN, and a calculation can end in one that is up to 0.1 eV per atom above the lowest, with another gap and another ranking of the magnetic orders.", "r²SCAN puts the filled 5f levels of plutonium too high and the empty ones too low, so the real gap may be much wider than r²SCAN's, as it was by 1.5 to 2 eV in our tests of three dioxides.", "With spin–orbit coupling a gap in r²SCAN is usually too narrow, so it needn't be nearer the real one than the gap without.", "r²SCAN can choose the wrong magnetic order, or give one to a crystal that really has none."], "caution": "The crystal's structure or ground state is in some doubt; see the notes after the results.", "values": {"electronic_permittivity": 2.46, "refractive_index": 1.57, "principal_refractive_indices": [1.536, 1.573, 1.593], "birefringence": 0.056, "reflectance_below_the_gap": 0.049, "electronic_polarisability_Å3_per_formula_unit": 17.8, "electronic_permittivity_tensor": [[2.5, -0.05, 0.04], [-0.05, 2.47, 0.04], [0.04, 0.04, 2.4]], "born_charges_e": [{"site": "Na1", "mean": 1.05, "tensor": [[0.87, -0.17, 0.13], [-0.09, 1.03, -0.02], [0, -0.06, 1.24]]}, {"site": "Na2", "mean": 1.11, "tensor": [[0.97, -0.08, -0.15], [-0.05, 1.23, 0.03], [-0.08, 0.04, 1.14]]}, {"site": "Na3", "mean": 1.04, "tensor": [[1.27, 0.03, 0.06], [-0.04, 0.65, 0], [0.05, -0.09, 1.19]]}, {"site": "Na4", "mean": 1.1, "tensor": [[1.36, 0.12, -0.02], [0.04, 0.8, -0.07], [0.07, -0.08, 1.14]]}, {"site": "Pu", "mean": 4.08, "tensor": [[4.56, -0.43, 0.41], [-0.44, 3.7, 0.65], [0.4, 0.53, 3.98]]}, {"site": "O1", "mean": -1.32, "tensor": [[-1.11, -0.39, 0.35], [-0.3, -1.41, 0.46], [0.34, 0.52, -1.43]]}, {"site": "O2", "mean": -1.4, "tensor": [[-2.21, 0.91, 0.09], [0.92, -1.25, 0.05], [0.03, 0.06, -0.72]]}, {"site": "O3", "mean": -1.39, "tensor": [[-0.89, -0.43, -0.6], [-0.4, -1.39, -0.75], [-0.61, -0.75, -1.88]]}, {"site": "O4", "mean": -1.54, "tensor": [[-1.61, 0.02, -0.02], [0.05, -1.51, 0.15], [-0.1, 0.05, -1.49]]}, {"site": "O5", "mean": -1.21, "tensor": [[-0.95, -0.18, 0.22], [-0.13, -1.27, 0.18], [0.14, 0.03, -1.4]]}, {"site": "O6", "mean": -1.27, "tensor": [[-1.15, -0.24, 0.27], [-0.28, -1.29, 0.54], [0.32, 0.53, -1.37]]}, {"site": "O7", "mean": -1.21, "tensor": [[-1.42, 0.44, -0.24], [0.36, -1.32, 0.08], [-0.12, 0.01, -0.91]]}, {"site": "O8", "mean": -1.45, "tensor": [[-2.29, 1.03, 0.04], [1.0, -1.45, 0.05], [0.03, 0.04, -0.62]]}, {"site": "O9", "mean": -1.35, "tensor": [[-1.02, -0.48, -0.64], [-0.5, -1.23, -0.76], [-0.56, -0.67, -1.8]]}, {"site": "H1", "mean": 0.44, "tensor": [[0.31, 0.17, 0.06], [0.1, 0.81, 0.02], [0.04, -0.04, 0.2]]}, {"site": "H2", "mean": 0.56, "tensor": [[0.3, 0.18, -0.02], [0.05, 1.09, -0.05], [0.02, 0.22, 0.28]]}, {"site": "H3", "mean": 0.69, "tensor": [[0.44, 0.1, -0.38], [0.1, 0.37, -0.33], [-0.27, -0.3, 1.26]]}, {"site": "H4", "mean": 0.4, "tensor": [[0.46, 0.11, 0.02], [0.12, 0.48, -0.03], [0.1, 0.08, 0.27]]}, {"site": "H5", "mean": 0.62, "tensor": [[0.41, -0.51, 0.09], [-0.25, 1.13, -0.12], [0, -0.05, 0.33]]}, {"site": "H6", "mean": 0.36, "tensor": [[0.4, 0.06, -0.02], [0.07, 0.45, 0.02], [-0.03, -0.02, 0.23]]}, {"site": "H7", "mean": 0.68, "tensor": [[1.31, -0.25, 0.35], [-0.35, 0.38, -0.1], [0.24, -0.04, 0.36]]}]}, "structure": {"cell": {"a": 5.902, "b": 8.029, "c": 10.823, "alpha": 104.33, "beta": 101.17, "gamma": 106.42}, "sites": [["Na", "2i", 0.0241, 0.2193, 0.0931], ["Na", "2i", 0.1146, 0.3518, 0.4249], ["Na", "2i", 0.2895, 0.0329, 0.584], ["Na", "2i", 0.4465, 0.1591, 0.9243], ["Pu", "2i", 0.1351, 0.9144, 0.2485], ["O", "2i", 0.017, 0.1979, 0.5964], ["O", "2i", 0.0788, 0.9477, 0.7471], ["O", "2i", 0.1081, 0.2722, 0.8958], ["O", "2i", 0.2504, 0.5801, 0.637], ["O", "2i", 0.2566, 0.6327, 0.8836], ["O", "2i", 0.2912, 0.0362, 0.0932], ["O", "2i", 0.3161, 0.4506, 0.2789], ["O", "2i", 0.3515, 0.7812, 0.2411], ["O", "2i", 0.3771, 0.1038, 0.3916], ["H", "2i", 0.0873, 0.3304, 0.6312], ["H", "2i", 0.206, 0.5101, 0.8914], ["H", "2i", 0.2534, 0.6135, 0.7864], ["H", "2i", 0.3511, 0.687, 0.6217], ["H", "2i", 0.327, 0.5688, 0.2665], ["H", "2i", 0.4272, 0.147, 0.1471], ["H", "2i", 0.4895, 0.4545, 0.3096]], "relaxed_in": "r²SCAN", "starting_structure": "a measured one from the Crystallography Open Database"}, "ground_state": {"method": "r²SCAN", "program": "dft", "energy_above_hull_meV_per_atom": 0, "magnetic_order": "ferromagnetic", "kind_of_order_is_decided_in_this_method": false}, "notes_on_the_results": {"notes": ["The remaining notes are on the crystal's structure and ground state.", "The ground state's moments on plutonium are the spins alone, without the orbital moments that spin–orbit coupling brings. The real moments on plutonium, and their order, may be quite different, or they may vanish.", "The magnetic order is undecided, since the lowest states are too close to rank with confidence."]}, "run_times": {"this_property": ["HSE06 single point (42 atoms, 12 k-points, spin-polarised): 8.8 min on 16 vCPUs (Intel Xeon).", "HSE06 DFPT permittivity and Born charges with their ground state (42 atoms, 12 k-points, spin-polarised): 32 min on 32 vCPUs (Intel Xeon).", "Together these used 19 vCPU-hours."]}}